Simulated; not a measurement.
{"formula": "Zr2Ta", "space_group": "Cm", "property": "optical response and colour of a metal", "method": {"name": "r²SCAN", "program": "dft", "known_error": "In our tests on 21 metals, its reflectance near 633 nm missed the measured one by 4 percentage points in the median, but by 19 to 28 in copper, TiN and AuAl₂, and in an earlier test by 38 in VN."}, "notes": ["The spectrum is that of independent particles, without local fields or spin–orbit coupling. The free electrons' damping isn't calculated, but taken as 0.1 eV. The transitions between bands are smeared by 0.1 eV, and their lifetimes, which would smooth peaks and dips, are left out.", "A reflectance is a flat surface's at normal incidence, and the colour is that of its mirror reflection in daylight. They and ε are means over polarisations. The film is free-standing and has that mean ε, and the sunlight is AM1.5G. The sphere is far smaller than the wavelength, and a value for a range is a mean over photon energy.", "The lowest plasmon is taken as the first energy at which ε₁ rises through zero with an ε₂ under 2, or under 5 if that zero is sharp. The strongest peak of energy loss can lie far higher. Over 8 eV ε₁ often grazes zero, so the plasmon can be many eV wide, and another zero could have counted. Its energy hasn't been tested against measurement."], "structure": {"cell": {"a": 11.021, "b": 3.485, "c": 7.099, "beta": 109.07}, "sites": [["Zr", "2a", 0, 0, 0], ["Zr", "2a", 0.0013, 0, 0.5295], ["Zr", "2a", 0.3084, 0, 0.6932], ["Zr", "2a", 0.6717, 0, 0.3308], ["Ta", "2a", 0.343, 0, 0.1813], ["Ta", "2a", 0.6863, 0, 0.9048]], "relaxed_in": "r²SCAN", "starting_structure": "a calculated one from the Alexandria database"}, "values": {"unscreened_plasma_energy_of_free_electrons_eV": 3.52, "least_unscreened_plasma_energy_over_polarisations_eV": 2.81, "polarisation_of_plasmon_and_onset": "in the direction in which the crystal conducts best", "lowest_plasmon_eV": 17.81, "interband_onset_eV": null, "reflectance_percent": {"450 nm": 49, "550 nm": 52, "633 nm": 59, "650 nm": 60}, "permittivity_at_633_nm": {"ε1": -6.0, "ε2": 16}, "interband_ε2": {"0.5 eV": 134, "0.75 eV": 79, "1 eV": 59, "1.25 eV": 39, "1.5 eV": 24, "2 eV": 16, "3 eV": 15, "5 eV": 13}, "plasmonic_quality_−ε1/ε2_at_633_nm": 0.38, "colour_CIELAB": {"L*": 78, "a*": 3, "b*": 4, "C*": 5}, "sunlight_absorbed_by_an_opaque_piece_percent": 35, "daylight_through_a_10_nm_film_percent": 28, "width_of_hyperbolic_range_eV": 0.0, "absorption_of_a_small_sphere_in_water_um2_per_um3": {"400 to 700 nm": 17, "700 to 1350 nm": 4.0}, "mean_interband_ε2_from_800_to_2500_nm": 61}, "ground_state": {"method": "r²SCAN", "program": "dft", "energy_above_hull_meV_per_atom": 137, "magnetic_order": "none"}, "notes_on_the_results": {"notes": ["The free electrons' plasma energy is 3.52 eV (4.5 along b, 3.0 at 21° from c and 2.8 at 40° from a). The plasmon is given for light polarised in the direction in which the crystal conducts best. That polarisation's ε₁ first rises through zero at 2.61 eV, but with an ε₂ of 15 that is too damped to count as a plasmon. The lowest zero that is sharp, or has little loss, is the plasmon at 17.81 eV.", "For light polarised in the direction in which the crystal conducts best, the ε₂ of the transitions between bands is already over 1 at 0.3 eV, the lowest energy that is looked at, so no onset is given. A clear window, in which it stays under 1 just above the plasmon, is looked for only where the plasmon lies under 5 eV.", "At 633 nm, depending on the polarisation, the reflectance runs from 56 to 61%, a contrast of 4 points by the unrounded values.", "The absorption of a small sphere of it in water has no strong, clear peak between 0.5 and 5 eV, but rises to 42 μm² per μm³ by 5 eV. The sphere's plasmon needs ε₁ near −3.5 and a small ε₂.", "From 2.62 eV to 2.97 eV, ε₁ is negative for one polarisation and positive for another, and that is the widest of several such stretches. But to count as hyperbolic it has to be larger in size than ε₂ in both, and no such range is 0.05 eV wide. Within that stretch it comes nearest at 2.80 eV, where ε is −1.1 + 15i nearly perpendicular to the ab plane and 0.67 + 15i along b."]}, "run_times": {"this_property": ["r²SCAN single point with independent-particle optics (6 atoms, 480 k-points, 240-point k-mesh for the optics, 107 bands, k·p interpolation between the k-points): 2.7 min on 4 vCPUs (Intel Xeon)."]}}